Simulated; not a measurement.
{"formula": "Tl(NH3)2Br", "space_group": "C2/c", "property": "spin–orbit splittings at the band edges", "method": {"name": "r²SCAN with spin–orbit coupling", "program": "dft", "known_error": "In our tests on 11 semiconductors with no atom heavier than tellurium, r²SCAN's split-off energies were typically 5% under the measured ones (in Carrier and Wei, arXiv:cond-mat/0403409), while its gaps are usually too narrow, and its spin splittings have had only one test against measurement (Sakano et al., arXiv:1205.3005)."}, "notes": ["The bands, and so the gap, were made self-consistent with spin–orbit coupling, with no atom moved.", "The crystal has an inversion, which with time reversal keeps every level twofold, so no band's spins are split.", "Coordinates of k are in the reciprocal axes of the conventional cell.", "The remaining notes are on the crystal's structure and ground state.", "Without spin–orbit coupling, the gap in r²SCAN+rVV10 of a halide of Tl or Pb is typically about 10% too narrow.", "With spin–orbit coupling a gap in r²SCAN+rVV10 is usually too narrow, so it needn't be nearer the real one than the gap without."], "values": {"r²SCAN_gap_without_the_coupling_eV": 3.9, "r²SCAN_gap_with_the_coupling_eV": 3.73, "valence_top_at": "near k = (0.02, 0.52, 0.01)", "conduction_bottom_at": "near k = (0.5, 0.49, 0.25)", "valence_spin_splitting_meV": 0, "valence_spin_splitting_coefficient_α_eV_Å": 0, "conduction_spin_splitting_meV": 0, "conduction_spin_splitting_coefficient_α_eV_Å": 0}, "structure": {"cell": {"a": 9.879, "b": 9.088, "c": 6.069, "beta": 80.72}, "sites": [["Tl", "4e", 0, 0.1577, 0.25], ["N", "8f", 0.1787, 0.3701, 0.1913], ["H", "8f", 0.1312, 0.466, 0.2455], ["H", "8f", 0.2112, 0.3811, 0.0248], ["H", "8f", 0.2373, 0.1457, 0.7339], ["Br", "4e", 0, 0.7132, 0.25]], "relaxed_in": "r²SCAN+rVV10", "starting_structure": "a calculated one from the Alexandria database"}, "ground_state": {"method": "r²SCAN+rVV10", "program": "dft", "energy_above_hull_meV_per_atom": 12, "magnetic_order": "none"}, "notes_on_the_results": {"notes": ["Without the coupling, neither edge is a threefold level that lies clear of the other bands, so no split-off energy is given."]}, "run_times": {"this_property": ["r²SCAN single point (20 atoms, 36 k-points): 11 s on 4 vCPUs (Intel Xeon).", "r²SCAN single point (20 atoms, 147 k-points): 4 s on 16 vCPUs (AMD EPYC).", "r²SCAN single point with band energies, 2 runs (20 atoms, 36 k-points): 3 s (bands at 31 k-points) and 4 s (bands at 85 k-points) on 16 vCPUs (AMD EPYC).", "r²SCAN single point with band energies (20 atoms, 36 k-points, bands at 15 k-points): 13 s on 4 vCPUs (Intel Xeon).", "r²SCAN+SOC single point with band energies (20 atoms, 36 k-points, with a search for the band edges over many further k-points): 16 s on 16 vCPUs (Intel Xeon).", "Together these used 8.8 vCPU-minutes."]}}